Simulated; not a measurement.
{"formula": "Te3Se", "space_group": "Im-3m", "property": "band gap", "method": {"name": "HSE06, without phonons or spin–orbit coupling", "program": "dft", "known_error": "In our tests HSE06 closed several narrow gaps, of up to 0.3 eV, and an optical one of 0.75 eV. A zero can also be false where the real crystal has a lower symmetry."}, "notes": ["The calculation keeps the crystal's symmetry, so it could miss a gap that needs orbitals or charges to order, or atoms to pair."], "values": {"band_gap_eV": 0.0, "band_gap_with_spin_orbit_eV": null}, "structure": {"cell": {"a": 6.169}, "sites": [["Te", "6b", 0, 0.5, 0.5], ["Se", "2a", 0, 0, 0]], "relaxed_in": "r²SCAN+rVV10", "starting_structure": "a calculated one from the Alexandria database"}, "ground_state": {"method": "r²SCAN+rVV10", "program": "dft", "energy_above_hull_meV_per_atom": 122, "band_gap_eV": 0.0, "band_gap_with_spin_orbit_eV": 0.0, "magnetic_order": "none"}, "notes_on_the_results": {"notes": ["HSE06 with spin–orbit coupling wasn't run, since so plain a metal would have no gap with it either."]}, "run_times": {"this_property": ["HSE06 single point with band energies (4 atoms, 5×5×5 k-mesh, bands at 6 k-points): 15 s on 16 vCPUs (AMD EPYC)."]}}